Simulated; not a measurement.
{"formula": "IrSb3S6", "space_group": "P2_1/m", "property": "electric field gradients and quadrupole couplings", "method": {"name": "r²SCAN+rVV10", "program": "dft", "known_error": "These runs use's own PAW data, which differ from the ground state's."}, "notes": ["The gradients are for atoms at rest. Vzz is the tensor's principal value of largest size. A coupling is the size of eQVzz/h, for the isotope's tabulated quadrupole moment Q (Stone, IAEA, INDC(NDS)-0833, 2021). A site's number counts its element's sites in the structure's order.", "Spin–orbit coupling is left out, which can move the gradients at and beside Ir and Sb. In our tests it moved some heavy elements' by next to nothing, and Bi's in Bi₂Se₃ by over half.", "The remaining notes are on the crystal's structure and ground state.", "Without spin–orbit coupling, a narrow gap in r²SCAN+rVV10 of a compound of Sb, Te, Hg or Tl can be too wide as well as too narrow."], "caution": "Some of these results are doubtful; see the notes after them.", "structure": {"cell": {"a": 8.81, "b": 3.704, "c": 13.868, "beta": 92.99}, "sites": [["Ir", "2e", 0.1659, 0.25, 0.0427], ["Sb", "2e", 0.3196, 0.25, 0.5308], ["Sb", "2e", 0.4943, 0.25, 0.8523], ["Sb", "2e", 0.9654, 0.25, 0.2831], ["S", "2e", 0.3201, 0.25, 0.1878], ["S", "2e", 0.5873, 0.25, 0.5921], ["S", "2e", 0.6763, 0.25, 0.0049], ["S", "2e", 0.692, 0.25, 0.3196], ["S", "2e", 0.9578, 0.25, 0.6038], ["S", "2e", 0.9874, 0.25, 0.9098]], "relaxed_in": "r²SCAN+rVV10", "starting_structure": "a calculated one from the Alexandria database"}, "values": {"sites": {"Ir": {"Vzz_1e21_V_per_m2": -12.4, "asymmetry": 0.81, "Vzz_axis": "towards a neighbouring S", "isotope": "191Ir", "quadrupole_coupling_size_MHz": 244, "highest_NQR_line_MHz": 135}, "Sb1": {"Vzz_1e21_V_per_m2": -23.2, "asymmetry": 0.12, "isotope": "121Sb", "quadrupole_coupling_size_MHz": 305, "highest_NQR_line_MHz": 91.2}, "Sb2": {"Vzz_1e21_V_per_m2": -31.9, "asymmetry": 0.53, "isotope": "121Sb", "quadrupole_coupling_size_MHz": 419, "highest_NQR_line_MHz": 120}, "Sb3": {"Vzz_1e21_V_per_m2": -19.5, "asymmetry": 0.01, "isotope": "121Sb", "quadrupole_coupling_size_MHz": 256, "highest_NQR_line_MHz": 76.7}, "S1": {"Vzz_1e21_V_per_m2": -8.56, "asymmetry": 0.04, "isotope": "33S", "quadrupole_coupling_size_MHz": 14.4, "highest_NQR_line_MHz": 7.18}, "S2": {"Vzz_1e21_V_per_m2": 7.34, "asymmetry": 0.02, "isotope": "33S", "quadrupole_coupling_size_MHz": 12.3, "highest_NQR_line_MHz": 6.16}, "S3": {"Vzz_1e21_V_per_m2": 3.96, "asymmetry": 0.65, "isotope": "33S", "quadrupole_coupling_size_MHz": 6.64, "highest_NQR_line_MHz": 3.55}, "S4": {"Vzz_1e21_V_per_m2": 7.47, "asymmetry": 0.52, "isotope": "33S", "quadrupole_coupling_size_MHz": 12.5, "highest_NQR_line_MHz": 6.55}, "S5": {"Vzz_1e21_V_per_m2": -14.7, "asymmetry": 0.44, "isotope": "33S", "quadrupole_coupling_size_MHz": 24.7, "highest_NQR_line_MHz": 12.8}, "S6": {"Vzz_1e21_V_per_m2": -5.37, "asymmetry": 0.61, "isotope": "33S", "quadrupole_coupling_size_MHz": 9.02, "highest_NQR_line_MHz": 4.78}}}, "ground_state": {"method": "r²SCAN+rVV10", "program": "dft", "energy_above_hull_meV_per_atom": 60, "magnetic_order": "none"}, "notes_on_the_results": {"notes": ["By Löwdin's projections in the DFT code, Ir's d orbitals hold 7.85 electrons, and dxy + dx²−y² − (dxz + dyz)/2 − dz² is +0.02, with z along the axis of Vzz. These counts move charge from anions to cations, so they compare only between sites with like neighbours, and to about 0.03 electron. A positive imbalance makes Vzz more positive, but uneven p orbitals, which aren't counted, often outweigh it.", "The gradient at Ir is less sure than the known error says.", "Where the asymmetry is near 1, Vzz's sign and axis say little."]}, "run_times": {"this_property": ["r²SCAN+rVV10 single point with electric field gradients (20 atoms, 84 k-points): 37 s on 4 vCPUs (Intel Xeon).", "r²SCAN+rVV10 single point (20 atoms, 84 k-points): 22 s on 16 vCPUs (AMD EPYC).", "Together these used 8.3 vCPU-minutes."]}}